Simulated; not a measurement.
{"material": "AlN, as a (0001) film at +1% biaxial strain", "wanted": "its permittivity, stiffness and piezoelectric constants", "series": ["AlN, in a cell of 48 formula units, as a film: the strain changes", "Wurtzites, in a cell of 48 formula units, as a film at +1% strain: the host changes"], "method": "Plane-wave PAW DFT in our DFT code, at 0 K, in a neutral periodic cell of 48 formula units, Al48N48, with a smooth cutoff centred at 570 eV (510 in HSE06). Structures were searched with the learned potential PET-MAD, and relaxed on the forces of r²SCAN+rVV10. The film is a bulk cell with no surfaces, whose plane is held at this strain from the same composition's stress-free wurtzite phase (positive is tensile). Its height is free. Values in r²SCAN, PBEsol and LDA are each relaxed again in that functional, on its own lattice. Gaps are between the last filled and the first empty level on four k-points that include Γ, after a search for lower electronic states, and HSE06's are on the r²SCAN+rVV10 structures. Optical permittivities and Born charges are by perturbation theory, on k-points that our DFT code refines. The ions' harmonic response, the stiffness and the Berry phases are by finite differences on the k-point (¼, ¼, ¼).", "definitions": "Permittivities are relative and at fixed strain, stiffnesses are at fixed field, and piezoelectric constants are the proper ones. All are those of one domain, with no part from moving walls, hopping defects or a change of phase. Axis 3 is c, from a cation to the anion that it bonds along c, and the tensors are averaged about it. d33f = e33/C33 and e31f = e31 − e33·C13/C33 are a clamped film's, kt² = e33²/(e33² + ε₀·ε33·C33), and the sound speed is the longitudinal one at open circuit. Stiffnesses are the slopes of the stress in the strained state, and C13 is that of σ3. The effective polar frequency is that at which one vibration with all the Born charges' strength would give the ions' part of the permittivity. The shifts are means along axis 3, for a field or a strain along it, and linearity is tested only there. Coordinations are Hoppe's effective ones.", "known_errors": ["Mean errors of r²SCAN+rVV10 against measurements at room temperature, with marks that were set beforehand: undoped wurtzites' stiffness, 5% on 15 values (mark 10%); undoped wurtzites' piezoelectric constants, 17% on 6 values (mark 20%); undoped wurtzites' static permittivity, 8% on 5 values (mark 15%); AlScN's stiffness, 5% on 14 values (mark 10%) and 8% on 6 changes with doping (mark 50%); AlScN's piezoelectric constants e, 10% on 11 values (mark 20%) and 22% on 2 changes with doping (mark 50%); AlScN's piezoelectric constants d, 13% on 7 values (mark 30%); d33 in wurtzite alloys other than AlScN, 57% on 4 values (mark 30%), which misses; their gain in d33, 37% on 6 changes with doping (mark 50%); AlN alloys' coupling, 36% on 7 values (mark 30%) and 65% on 2 changes with doping (mark 50%), which misses; AlN alloys' sound speed, 6% on 5 values (mark 7%) and 20% on 3 changes with doping (mark 50%); AlN alloys' static permittivity, 19% on 8 values (mark 20%); wurtzites' optical permittivity, 12% on 11 values (mark 10%) and 37% on 5 changes with doping (mark 50%), which misses.", "For AlN and its alloys alone, the sizes were off by these amounts: static permittivity −35 to +15% (9 values); constants e −13 to +24% (14 values); constants d −22 to +28% (9 values); coupling −4 to +94% (7 values); stiffness −16 to +14% (19 values); optical permittivity −6 to −3% (3 values).", "Most alloys' measured values are films' or resonators', and laboratories differ by up to about half, so that error may not all be the method's. Strained films, GaN's piezoelectric constants and hosts other than AlN, GaN and ZnO weren't checked against measurements.", "Against denser k-meshes, in three alloys, the semilocal permittivities, stiffnesses and e33 moved by 0.2% at most, and the shears' e by under 2%.", "In 8 polar cells VASP, along our DFT code's patterns of shifts, differed on average by 12.6% in the ions' part of ε33, 1.2% in e33 and 0.3% in C33.", "In 12 nitride alloys, the standard deviation between two or three quasi-random arrangements was 0 to 8% in e33, 1 to 12% in d33f and 0 to 5% in ε33."], "phases": {"wurtzite": {"static_permittivity_33": {"r²SCAN+rVV10": 9.34, "r²SCAN": 9.35, "PBEsol": 10.02, "LDA": 9.75}, "static_permittivity_11": {"r²SCAN+rVV10": 7.92, "r²SCAN": 7.94, "PBEsol": 8.42, "LDA": 8.21}, "optical_permittivity_33": {"r²SCAN+rVV10": 4.39, "r²SCAN": 4.37, "PBEsol": 4.78, "LDA": 4.68}, "optical_permittivity_11": {"r²SCAN+rVV10": 4.22, "r²SCAN": 4.2, "PBEsol": 4.57, "LDA": 4.47}, "e33_C_per_m2": {"r²SCAN+rVV10": 1.69, "r²SCAN": 1.65, "PBEsol": 1.78, "LDA": 1.84}, "e31_C_per_m2": {"r²SCAN+rVV10": -0.54, "r²SCAN": -0.52, "PBEsol": -0.59, "LDA": -0.61}, "e15_C_per_m2": {"r²SCAN+rVV10": -0.25, "r²SCAN": -0.23, "PBEsol": -0.28, "LDA": -0.3}, "d33f_pm_per_V": {"r²SCAN+rVV10": 4.78, "r²SCAN": 4.65, "PBEsol": 5.5, "LDA": 5.43}, "e31f_C_per_m2": {"r²SCAN+rVV10": -1.05, "r²SCAN": -1.0, "PBEsol": -1.17, "LDA": -1.22}, "thickness_coupling_kt2_percent": {"r²SCAN+rVV10": 8.9, "r²SCAN": 8.5, "PBEsol": 10.0, "LDA": 10.4}, "C33_GPa": {"r²SCAN+rVV10": 355, "r²SCAN": 355, "PBEsol": 325, "LDA": 340}, "C11_GPa": {"r²SCAN+rVV10": 389, "r²SCAN": 388, "PBEsol": 361, "LDA": 379}, "C12_GPa": {"r²SCAN+rVV10": 125, "r²SCAN": 123, "PBEsol": 122, "LDA": 129}, "C13_GPa": {"r²SCAN+rVV10": 106, "r²SCAN": 104, "PBEsol": 106, "LDA": 111}, "C44_GPa": {"r²SCAN+rVV10": 126, "r²SCAN": 127, "PBEsol": 115, "LDA": 120}, "sound_speed_along_c_km_per_s": {"r²SCAN+rVV10": 10.97, "r²SCAN": 10.96, "PBEsol": 10.6, "LDA": 10.74}, "gap_eV": {"r²SCAN+rVV10": 4.68, "r²SCAN": 4.69, "PBEsol": 3.91, "LDA": 4.21, "HSE06": 5.41}, "lattice_constants_A": {"r²SCAN+rVV10": [3.135, 4.944], "r²SCAN": [3.138, 4.951], "PBEsol": [3.144, 4.952], "LDA": [3.119, 4.913]}, "what_explains_them_in_r²SCAN+rVV10": {"c_over_a": 1.577, "mean_u": 0.3844, "least_and_most_buckling_of_a_column_A": [0.57, 0.57], "volume_per_cation_site_A3": 21.04, "density_g_per_cm3": 3.235, "by_element": {"Al": {"coordination": 4.0, "bond_A": 1.899, "bader_charge_e": 2.5, "born_charge_11_33_e": [2.53, 2.7], "shift_against_N_pm_per_MV_per_cm": 0.21, "shift_against_N_pm_per_percent_of_strain": 1.01}, "N": {"coordination": 4.0, "bond_A": 1.899, "bader_charge_e": -2.5, "born_charge_11_33_e": [-2.53, -2.7]}}, "mean_stress_in_the_plane_GPa": 4.7, "effective_polar_frequency_11_33_per_cm": [663, 611], "ions'_part_of_the_permittivity_33": {"linear": 4.95, "between fields of ±1 MV/cm": 4.94}, "with_the_ions_clamped": {"e33_C_per_m2": -0.38, "C33_GPa": 453}, "ions'_part_of_e33_C_per_m2": {"linear": 2.07, "between strains of ±0.5%": 2.08}}}}, "changes": {"from": "AlN, as a (0001) film at 0% biaxial strain", "the wurtzite phase's static permittivity along c": {"r²SCAN+rVV10": 0.19, "r²SCAN": 0.18, "PBEsol": 0.22, "LDA": 0.22, "methods_agree_on_the_sign": "yes"}, "the wurtzite phase's e33, in C/m²": {"r²SCAN+rVV10": 0.18, "r²SCAN": 0.18, "PBEsol": 0.19, "LDA": 0.19, "methods_agree_on_the_sign": "yes"}, "the wurtzite phase's d33 with its plane clamped, in pm/V": {"r²SCAN+rVV10": 0.85, "r²SCAN": 0.83, "PBEsol": 1.02, "LDA": 0.99, "methods_agree_on_the_sign": "yes"}, "the wurtzite phase's thickness coupling kt², in %": {"r²SCAN+rVV10": 2.1, "r²SCAN": 2.0, "PBEsol": 2.4, "LDA": 2.4, "methods_agree_on_the_sign": "yes"}, "the wurtzite phase's C33, in GPa": {"r²SCAN+rVV10": -29, "r²SCAN": -29, "PBEsol": -29, "LDA": -31, "methods_agree_on_the_sign": "yes"}}, "r²SCAN+rVV10_structure_of_the_wurtzite_phase": {"cell_A": [[9.404, 0.0, 0.0], [0.0, 10.859, 0.0], [0.0, 0.0, 9.889]], "fractional_positions": {"Al": "0.0000 0.0000 0.0000; 0.1667 0.2500 0.0000; 0.0000 0.1667 0.2500; 0.1667 0.4167 0.2500; 0.0000 0.0000 0.5000; 0.1667 0.2500 0.5000; 0.0000 0.1667 0.7500; 0.1667 0.4167 0.7500; 0.0000 0.5000 0.0000; 0.1667 0.7500 0.0000; 0.0000 0.6667 0.2500; 0.1667 0.9167 0.2500; 0.0000 0.5000 0.5000; 0.1667 0.7500 0.5000; 0.0000 0.6667 0.7500; 0.1667 0.9167 0.7500; 0.3333 0.0000 0.0000; 0.5000 0.2500 0.0000; 0.3333 0.1667 0.2500; 0.5000 0.4167 0.2500; 0.3333 0.0000 0.5000; 0.5000 0.2500 0.5000; 0.3333 0.1667 0.7500; 0.5000 0.4167 0.7500; 0.3333 0.5000 0.0000; 0.5000 0.7500 0.0000; 0.3333 0.6667 0.2500; 0.5000 0.9167 0.2500; 0.3333 0.5000 0.5000; 0.5000 0.7500 0.5000; 0.3333 0.6667 0.7500; 0.5000 0.9167 0.7500; 0.6667 0.0000 0.0000; 0.8333 0.2500 0.0000; 0.6667 0.1667 0.2500; 0.8333 0.4167 0.2500; 0.6667 0.0000 0.5000; 0.8333 0.2500 0.5000; 0.6667 0.1667 0.7500; 0.8333 0.4167 0.7500; 0.6667 0.5000 0.0000; 0.8333 0.7500 0.0000; 0.6667 0.6667 0.2500; 0.8333 0.9167 0.2500; 0.6667 0.5000 0.5000; 0.8333 0.7500 0.5000; 0.6667 0.6667 0.7500; 0.8333 0.9167 0.7500", "N": "0.0000 0.0000 0.1922; 0.1667 0.2500 0.1922; 0.0000 0.1667 0.4422; 0.1667 0.4167 0.4422; 0.0000 0.0000 0.6922; 0.1667 0.2500 0.6922; 0.0000 0.1667 0.9422; 0.1667 0.4167 0.9422; 0.0000 0.5000 0.1922; 0.1667 0.7500 0.1922; 0.0000 0.6667 0.4422; 0.1667 0.9167 0.4422; 0.0000 0.5000 0.6922; 0.1667 0.7500 0.6922; 0.0000 0.6667 0.9422; 0.1667 0.9167 0.9422; 0.3333 0.0000 0.1922; 0.5000 0.2500 0.1922; 0.3333 0.1667 0.4422; 0.5000 0.4167 0.4422; 0.3333 0.0000 0.6922; 0.5000 0.2500 0.6922; 0.3333 0.1667 0.9422; 0.5000 0.4167 0.9422; 0.3333 0.5000 0.1922; 0.5000 0.7500 0.1922; 0.3333 0.6667 0.4422; 0.5000 0.9167 0.4422; 0.3333 0.5000 0.6922; 0.5000 0.7500 0.6922; 0.3333 0.6667 0.9422; 0.5000 0.9167 0.9422; 0.6667 0.0000 0.1922; 0.8333 0.2500 0.1922; 0.6667 0.1667 0.4422; 0.8333 0.4167 0.4422; 0.6667 0.0000 0.6922; 0.8333 0.2500 0.6922; 0.6667 0.1667 0.9422; 0.8333 0.4167 0.9422; 0.6667 0.5000 0.1922; 0.8333 0.7500 0.1922; 0.6667 0.6667 0.4422; 0.8333 0.9167 0.4422; 0.6667 0.5000 0.6922; 0.8333 0.7500 0.6922; 0.6667 0.6667 0.9422; 0.8333 0.9167 0.9422"}}, "run_times": ["one phase's search with PET-MAD, and its r²SCAN+rVV10 relaxations in our DFT code (96 atoms): 56 s on 4 vCPUs (AMD EPYC).", "one phase's r²SCAN+rVV10 relaxations in our DFT code as a clamped film, with starts and steps from PET-MAD (96 atoms): 68 s on 4 vCPUs (AMD EPYC).", "r²SCAN+rVV10 relaxations and responses to fields and strains, for 1 phase, in our DFT code (96 atoms): 816 s on 8 vCPUs (AMD EPYC).", "the phases relaxed again in r²SCAN, in our DFT code, with steps from PET-MAD (96 atoms): 68 s on 4 vCPUs (AMD EPYC).", "r²SCAN relaxations and responses to fields and strains, for 1 phase, in our DFT code (96 atoms): 569 s on 8 vCPUs (AMD EPYC).", "the phases relaxed again in PBEsol, in our DFT code, with steps from PET-MAD (96 atoms): 56 s on 4 vCPUs (AMD EPYC).", "PBEsol relaxations and responses to fields and strains, for 1 phase, in our DFT code (96 atoms): 339 s on 8 vCPUs (AMD EPYC).", "the phases relaxed again in LDA, in our DFT code, with steps from PET-MAD (96 atoms): 38 s on 4 vCPUs (AMD EPYC).", "LDA relaxations and responses to fields and strains, for 1 phase, in our DFT code (96 atoms): 406 s on 8 vCPUs (AMD EPYC).", "HSE06 single points in our DFT code, with a search for lower electronic states (96 atoms): 12 s on one H200."]}